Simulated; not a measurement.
{"formula": "Sr2Co(PO4)2", "space_group": "P2_1/c", "property": "a calculation that gave no result", "of": {"calculation": "magnetocrystalline anisotropy", "settings": {"functional": "r2SCAN", "self-consistent": false}}, "method": {"name": "magnetocrystalline anisotropy, for the crystal as relaxed in r²SCAN+U (U = 2.3 eV on Co)", "program": "dft"}, "notes": ["The remaining notes are on the crystal's structure and ground state.", "In our tests on oxides, the gap in r²SCAN with a U missed measured ones by 0.5 eV on average, and was about as often too wide as too narrow.", "r²SCAN+U can choose the wrong magnetic order, or give one to a crystal that really has none."], "caution": "The crystal's structure or ground state is in some doubt; see the notes after the results.", "structure": {"cell": {"a": 11.716, "b": 10.018, "c": 9.068, "beta": 97.35}, "sites": [["Sr", "4e", 0.1515, 0.1497, 0.6677], ["Sr", "4e", 0.1896, 0.728, 0.3376], ["Sr", "4e", 0.4946, 0.6139, 0.6965], ["Co", "2a", 0, 0, 0], ["Co", "4e", 0.3239, 0.1092, 0.3734], ["P", "4e", 0.0417, 0.0699, 0.2928], ["P", "4e", 0.2868, 0.0729, 0.9903], ["P", "4e", 0.3737, 0.6032, 0.0645], ["O", "4e", 0.0207, 0.1549, 0.1452], ["O", "4e", 0.0576, 0.575, 0.7393], ["O", "4e", 0.0657, 0.5843, 0.1296], ["O", "4e", 0.1485, 0.124, 0.3898], ["O", "4e", 0.165, 0.0199, 0.9318], ["O", "4e", 0.2951, 0.7106, 0.1154], ["O", "4e", 0.2918, 0.1281, 0.1478], ["O", "4e", 0.3161, 0.1864, 0.8848], ["O", "4e", 0.3412, 0.0414, 0.6041], ["O", "4e", 0.3605, 0.6043, 0.8913], ["O", "4e", 0.3735, 0.5389, 0.4723], ["O", "4e", 0.5022, 0.132, 0.3637]], "relaxed_in": "r²SCAN+U (U = 2.3 eV on Co)", "starting_structure": "a measured one from the Crystallography Open Database"}, "ground_state": {"method": "r²SCAN+U", "program": "dft", "energy_above_hull_meV_per_atom": 0, "magnetic_order": "ferrimagnetic", "kind_of_order_is_decided_in_this_method": false}, "notes_on_the_results": {"notes": ["The anisotropy is not settled, since the spins' response to spin–orbit coupling comes out unstable. An unstable response may be the method's fault, or the calculated collinear order may be no minimum.", "The remaining notes are on the crystal's structure and ground state.", "The magnetic order is undecided, since the lowest states are too close to rank with confidence."]}, "run_times": {"this_calculation": ["r²SCAN single point with force-theorem magnetic anisotropy, stopped by an error, 3 runs (78 atoms, 12 k-points, spin-polarised): 12 to 19 min each on 16 vCPUs (AMD EPYC), summing to 48 min."]}}